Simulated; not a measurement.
{"title": "Infrared bands of the groups that end β-Si₃N₄(0001) with 6.0 Cl and 6.0 NH per nm²", "sort": "a face's ending", "surface": "β-Si₃N₄(0001) with 6.0 Cl and 6.0 NH per nm²", "series": [{"series": "faces that are ended with Cl", "what_changes": "the surface", "here": "β-Si₃N₄(0001) with 6.0 Cl and 6.0 NH per nm²"}], "method": {"structures": "The slab was cut from the bulk crystal, with five atomic planes. Its lowest layers are held at the bulk's places, and their cut bonds are capped with H. Its top was annealed with the learned potential PET-MAD-S 1.6, and r²SCAN+rVV10 then chose among several forms. The crystal's own narrow channels run straight through the slab, to its held back. Its lowest empty level lies at its back. r²SCAN+rVV10 in our DFT code relaxed the slab. The periodic cell is 13.16 by 13.16 Å at 120°, with about 10 Å of vacuum along z. For this record each method relaxed all but the 60 held atoms again, in that same cell, by our quasi-Newton optimiser on VASP's forces, to 0.015 eV/Å unless a doubt says otherwise.", "dft": "Plane-wave PAW DFT in VASP 6.6.1, with a cutoff of 520 eV, the Γ point alone, Gaussian smearing of 0.01 eV, a dipole correction, and no spin unless a note says so. A value is r²SCAN+rVV10's unless it names another method.", "vibrations": "Each method's force constants are from central differences of its forces, at ±0.03 Å, or ±0.015 Å for an H on C, N, O, F or another H. Only the atoms whose positions are listed move: the top's ending groups, and usually the atoms that hold them. The others are held in place, and atoms that a translation of the slab relates share their constants.", "bands": "A band gathers nearby modes with one assignment, and gives their summed intensity and their mean wavenumber, weighted by the intensities of r²SCAN+rVV10's modes. Another method's modes, and those with every moving H replaced by D, are matched by overlap, and left out where that is poor. Modes under 300 cm⁻¹ aren't given, nor the slab's own, nor most that are dark because like groups move out of phase. A band's coupling is the kinetic energy that the held neighbours would have as free masses, as a share of its own. It's stated from 4%, where the band is less sure, and the band is left out from 8%, or from 30% for a ligand's own motion. Some that are given still lie among the slab's own phonons, and would mix with them.", "assignments": "Our code makes the assignments, by each bond's share of the potential energy and the bends' kinetic energies. Shares are rough for bends, and for bonds in a ring or a bridge, so a name with a share under half is unsure too. “On” lists a group's bonded neighbours, and a dash says nothing of a bond's order. Symmetric and antisymmetric compare a bridge's bonds to like atoms, and otherwise the like bonds of the atom that is named first. A skeletal bend changes the directions of the named atom's bonds to heavy atoms. Its share is scaled down above 1100 cm⁻¹, where such motion is mostly recoil. A group is called hydrogen-bonded if its H points towards a C, N, O or F within 2.2 Å, and weakly so within 2.6 Å. Those limits are 2.3 and 2.9 Å for a heavier chalcogen or halogen, and 1.8 and 2.05 Å for a hydride. A force constant is the Cartesian one between the bond's two atoms, along the bond, and not a valence one.", "intensities": "An intensity is the usual double-harmonic one, per mole of cells, for only the named directions of the field. The normal one is from the slope of the whole cell's dipole, so it includes the slab's screening, and is that for a field in the vacuum. The in-plane one sums both directions, from PBEsol's Born charges by perturbation theory, with no dipole correction. These are rough on so few k-points, and what their sum misses zero by is taken off the slab's own heavy atoms. ", "anharmonicity": "“With anharmonicity” is an estimate for stretches of H, which takes each bond as a Morse oscillator whose exponent is from DFT's forces at ±0.06 Å, with one exponent for all of a carbon's H. It's rough for hydrogen-bonded groups."}, "known_errors": ["Against 27 measured bands of groups on oxides and nitrides, mostly as powders or films, r²SCAN+rVV10's wavenumbers (with anharmonicity for stretches of H, and otherwise harmonic) are a median 1.5% off, or 27 cm⁻¹, with 11 too high. 25 are within 6%, and the worst is 9% off. Of 24 differences of 20 cm⁻¹ or more between like bands, 19 have the right sign, and their median error is 60%. 2 more measured bands couldn't be matched with a calculated one. 1 hadn't finished, and couldn't turn the verdict. That missed our marks, which were a median of 2.5%, nine in ten within 6%, four signs in five, and differences to 50%.", "Intensities weren't checked on surfaces. In 21 measured bands of 8 small gases, r²SCAN+rVV10's are a median 18% off, and lie between 0.7 and 1.6 times the measured ones, which are themselves unsure by 10 to 20%.", "On 10 structures, letting one more shell of atoms move moved the bands above 1200 cm⁻¹ by a median of under 0.1% (at most 0.9%), and moved or split the lower ones by a median 0.7% (at most 7.4%). The former's intensities of over 10 km/mol changed by a median of under 1% (at most 87%).", "On 10 structures, a cutoff of 800 eV with finer grids (or on a metal a finer k-mesh and semicore shells) moved the bands above 1200 cm⁻¹ by a median 0.4% (at most 0.9%), and moved or split the lower ones by a median 0.2% (at most 2.1%). The former's intensities of over 10 km/mol changed by a median 3% (at most 25%).", "Wavenumbers are unscaled, and are for this one structure at rest, with its periodic images moving in phase. Overtones, Fermi resonances, line widths, temperature, other conformers and sites, and coupling to groups that are held are all left out."], "on_this_surface": {"moving_atoms": "Si₉N₉H₉Cl₉", "modes_given": "27 of 108", "bands": [{"assignment": "N–H stretch of weakly hydrogen-bonded NH on two Si", "at": "N97 N98 N99 N100 N101 N102 N103 N104 N105", "modes": 9, "harmonic_per_cm": {"r²SCAN+rVV10": 3519, "rev-vdW-DF2": 3406, "PBEsol": 3408}, "with_anharmonicity_per_cm": 3359, "harmonic_with_D_per_cm": 2571, "normal_intensity_km_per_mol": {"r²SCAN+rVV10": 95, "rev-vdW-DF2": 86, "PBEsol": 99}, "in_plane_intensity_km_per_mol": {"PBEsol": 620}, "bond_Å": {"r²SCAN+rVV10": 1.013, "rev-vdW-DF2": 1.023, "PBEsol": 1.025}, "force_constant_eV_per_Å2": 40.9, "hydrogen_bond": "2.45 Å from H to Cl"}, {"assignment": "bend of NH on two Si", "at": "N97 N98 N99 N100 N101 N102 N103 N104 N105", "share_percent": 77, "mixed_with": "antisymmetric Si–N stretch of NH on two Si (21%)", "modes": 9, "harmonic_per_cm": {"r²SCAN+rVV10": 1187, "rev-vdW-DF2": 1157, "PBEsol": 1139}, "range_per_cm": [1180, 1206], "by_field_per_cm": {"normal": 1206, "in_plane": 1186}, "normal_intensity_km_per_mol": {"r²SCAN+rVV10": 110, "rev-vdW-DF2": 91, "PBEsol": 90}, "in_plane_intensity_km_per_mol": {"PBEsol": 3600}}, {"assignment": "antisymmetric Si–N stretch of NH on two Si", "at": "N97 N98 N99 N100 N101 N102 N103 N104 N105", "mixed_with": "bend of NH on two Si (9%)", "modes": 9, "harmonic_per_cm": {"r²SCAN+rVV10": 967, "rev-vdW-DF2": 942, "PBEsol": 942}, "range_per_cm": [962, 977], "normal_intensity_km_per_mol": {"r²SCAN+rVV10": 12, "rev-vdW-DF2": 11, "PBEsol": 8.6}, "in_plane_intensity_km_per_mol": {"PBEsol": 2900}, "bond_Å": {"r²SCAN+rVV10": 1.691, "rev-vdW-DF2": 1.7, "PBEsol": 1.699}, "force_constant_eV_per_Å2": 22.8}], "strongest_left_out_for_their_coupling": ["bend of NH on two Si", "skeletal bend at Si on Cl and three N", "symmetric Si–N stretch of NH on two Si", "Si–Cl stretch of Cl on Si", "skeletal bend at NH on two Si"], "agreement": "rev-vdW-DF2's wavenumbers lie a mean 2.8% below r²SCAN+rVV10's. PBEsol's wavenumbers lie a mean 3.3% below r²SCAN+rVV10's.", "positions_Å": "Si85 1.54 2.22 11.74; Si86 8.12 -1.58 11.74; Si87 8.12 6.02 11.74; Si88 3.89 4.02 11.74; Si89 10.46 0.22 11.74; Si90 10.46 7.82 11.74; Si91 1.16 5.15 11.74; Si92 7.74 1.36 11.74; Si93 7.74 8.95 11.74; N97 6.44 -1.41 11.67; N98 6.44 6.19 11.67; N99 -0.14 2.39 11.67; N100 4.58 2.48 11.67; N101 11.16 -1.32 11.67; N102 11.16 6.28 11.67; N103 8.72 10.32 11.67; N104 2.14 6.52 11.67; N105 8.72 2.73 11.67; H124 4.58 1.95 12.53; H125 11.16 -1.85 12.53; H126 11.16 5.75 12.54; H127 9.18 10.59 12.53; H128 2.60 6.79 12.54; H129 9.18 2.99 12.53; H130 5.98 -1.14 12.54; H131 5.98 6.45 12.53; H132 -0.60 2.66 12.53; Cl133 2.05 1.35 13.54; Cl134 8.63 -2.45 13.54; Cl135 8.63 5.15 13.54; Cl136 4.39 4.90 13.54; Cl137 10.97 1.10 13.54; Cl138 10.96 8.70 13.54; Cl139 0.15 5.15 13.54; Cl140 6.72 1.35 13.54; Cl141 6.72 8.95 13.54"}, "run_times": ["r²SCAN+rVV10 relaxation in VASP, after a rough warm-up in PBEsol (141 atoms): 515 s on 32 vCPUs (AMD EPYC).", "r²SCAN+rVV10 force constants and dipole derivatives by finite differences in VASP, after a rough warm-up in PBEsol, 5 runs (141 atoms): 1,122 to 7,067 s each on 32 vCPUs (AMD EPYC, Intel Xeon).", "rev-vdW-DF2 relaxation in VASP, after a rough warm-up in PBEsol (141 atoms): 701 s on 16 vCPUs (AMD EPYC).", "rev-vdW-DF2 force constants and dipole derivatives by finite differences in VASP, after a rough warm-up in PBEsol, 5 runs (141 atoms): 1,338 to 3,524 s each on 16 vCPUs (AMD EPYC, Intel Xeon).", "PBEsol relaxation in VASP, after a rough warm-up in PBEsol (141 atoms): 408 s on 16 vCPUs (AMD EPYC).", "PBEsol force constants and dipole derivatives by finite differences in VASP, after a rough warm-up in PBEsol, 5 runs (141 atoms): 550 to 2,995 s each on 16 vCPUs (AMD EPYC, Intel Xeon).", "PBEsol Born charges by perturbation theory in VASP, after a rough warm-up in PBEsol (141 atoms): 5,557 s on 16 vCPUs (Intel Xeon)."]}